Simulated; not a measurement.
{"formula": "ZnAl2Te4", "space_group": "I-4", "property": "Seebeck coefficient against doping and temperature", "of": {"carriers": "electrons"}, "method": {"name": "Boltzmann equation at a constant relaxation time, on HSE06's bands with spin–orbit coupling, as our own script fitted them to its levels and r²SCAN's", "program": "The DFT code and BoltzTraP2 26.3.1"}, "notes": ["BoltzTraP2 interpolated the bands from 290 k-points that symmetry leaves distinct, and misses further points near the edges by about 2 meV.", "Each mass is that of one parabolic band with as many electrons and the same conductivity or Seebeck coefficient.", "The values without an axis are for grains of all orientations side by side.", "While one sign of carrier conducts, the coefficient depends on how the relaxation time changes with energy, and not on its length. The second set of values has scattering in proportion to the density of states, which in doped crystals missed measurements by more, nearly always falling short, and sometimes had the wrong sign.", "Doping only moves the Fermi level in the static crystal's bands, which is crude at 10²¹ per cm³. Phonon drag and polarons are left out, and whether the crystal can be so doped or so heated isn't calculated.", "The remaining notes are on the crystal's structure and ground state.", "The gap in r²SCAN+rVV10 is typically 20 to 30% too narrow, by our tests.", "With spin–orbit coupling a gap in r²SCAN+rVV10 is usually too narrow, so it needn't be nearer the real one than the gap without."], "caution": "Some of these results are doubtful; see the notes after them.", "structure": {"cell": {"a": 6, "c": 11.829}, "sites": [["Zn", "2a", 0, 0, 0], ["Al", "2b", 0, 0, 0.5], ["Al", "2c", 0, 0.5, 0.25], ["Te", "8g", 0.2349, 0.2617, 0.6328]], "relaxed_in": "r²SCAN+rVV10", "starting_structure": "a calculated one from the Materials Project"}, "values": {"net_doping_per_cm3": [1e+18, 1e+19, 1e+20, 1e+21], "seebeck_coefficient_microvolt_per_K": {"300 K": [-402, -224, -116, -45], "600 K": [-558, -365, -199, -86], "900 K": [-644, -448, -263, -121]}, "seebeck_coefficient_with_scattering_by_density_of_states_microvolt_per_K": {"300 K": [-316, -134, -47, -12], "600 K": [-434, -242, -98, -28], "900 K": [-515, -320, -150, -48]}, "seebeck_coefficient_by_axis_microvolt_per_K": {"a": {"300 K": [-413, -237, -128, -49], "600 K": [-578, -384, -212, -92], "900 K": [-661, -464, -276, -128]}, "c": {"300 K": [-390, -209, -98, -36], "600 K": [-530, -337, -175, -71], "900 K": [-613, -417, -236, -102]}}, "conductivity_over_relaxation_time_1e18_per_ohm_m_s": {"300 K": [0.068, 0.66, 6.6, 58], "600 K": [0.065, 0.65, 6.5, 57], "900 K": [0.063, 0.63, 6.2, 55]}, "conductivity_over_relaxation_time_by_axis_1e18_per_ohm_m_s": {"a": {"300 K": [0.053, 0.53, 6.1, 63], "600 K": [0.058, 0.59, 6.2, 62], "900 K": [0.061, 0.61, 6.2, 61]}, "c": {"300 K": [0.098, 0.94, 7.7, 49], "600 K": [0.08, 0.78, 7.0, 47], "900 K": [0.066, 0.66, 6.1, 45]}}, "fermi_level_above_the_conduction_band_bottom_eV": {"300 K": [-0.05, 0.02, 0.13, 0.36], "600 K": [-0.17, -0.05, 0.1, 0.35], "900 K": [-0.33, -0.15, 0.05, 0.33]}, "conductivity_mass_in_electron_masses": {"300 K": [0.42, 0.42, 0.43, 0.49], "600 K": [0.43, 0.43, 0.44, 0.49], "900 K": [0.45, 0.45, 0.46, 0.51]}, "seebeck_mass_in_electron_masses": {"300 K": [0.49, 0.55, 0.93, 1.5], "600 K": [0.83, 0.85, 1.0, 1.5], "900 K": [1.1, 1.1, 1.2, 1.5]}, "highest_power_factor_over_relaxation_time_1e10_W_per_m_K2_s": {"300 K": 12, "600 K": 42, "900 K": 81}, "doping_at_that_power_factor_per_cm3": {"300 K": 1e+21, "600 K": 1e+21, "900 K": 1e+21}, "seebeck_coefficient_at_that_power_factor_microvolt_per_K": {"300 K": -45, "600 K": -86, "900 K": -121}, "with_a_coefficient_of_at_least_100_microvolt_per_K": {"highest_power_factor_over_relaxation_time_1e10_W_per_m_K2_s": {"300 K": 9.6, "600 K": 40}, "doping_at_that_power_factor_per_cm3": {"300 K": 1e+20, "600 K": 7e+20}, "seebeck_coefficient_at_that_power_factor_microvolt_per_K": {"300 K": -101, "600 K": -101}}, "gap_of_these_bands_eV": 2.15}, "ground_state": {"method": "r²SCAN+rVV10", "program": "dft", "energy_above_hull_meV_per_atom": 0, "magnetic_order": "none"}, "notes_on_the_results": {"notes": ["The bands are r²SCAN's, corrected by a fit to HSE06's own levels at 40 k-points. Near the edges the fit misses a point that is left out of it by about 2 meV, on average.", "The bands have a gap of 2.15 eV, against a gap of 1.81 eV in r²SCAN with spin–orbit coupling.", "Within 0.3 eV of their bottom, the conduction bands have minima at the zone-boundary point k = (0, 0, 1) (one valley), at the zone-boundary point k = (0.5, 0.5, 0) (2 valleys, 0.09 eV higher), at Γ (one valley, 0.12 eV higher) and at the zone-boundary point k = (0, 0, 1) (one valley, 0.25 eV higher). Here k is in the reciprocal axes of the conventional cell. Valleys with a barrier of under 15 meV between them count as one.", "The highest power factor is sought among the dopings of 10¹⁷ to 10²¹ per cm³ that give the coefficient the carriers' own sign, and leave the Fermi level within 0.5 eV of the gap. At 300, 600 and 900 K it is still rising at one of those limits. At 300 and 600 K its coefficient is under 100 μV/K in size, so the carriers' own conduction of heat would leave a poor thermoelectric."], "on_the_method": {"known_error": "In our only tests with gaps over 1 eV in r²SCAN, on three oxides and TiCoSb, whose gaps reach 2.2 eV, it fell short of all 14 measured coefficients, typically by a third."}}, "run_times": {"this_property": ["r²SCAN single point, 2 runs (7 atoms): 8 s (4×4×4 k-mesh) and 13 s (200 k-points) on 4 vCPUs (AMD EPYC).", "r²SCAN single point with band energies, 2 runs (7 atoms, 4×4×4 k-mesh): 14 s (bands at 41 k-points) and 15 s (bands at 62 k-points) on 4 vCPUs (AMD EPYC).", "r²SCAN+SOC single point with band energies, 5 runs (7 atoms, 4×4×4 k-mesh): from 9 s (bands at 12 k-points) to 37 s (bands at 144 k-points) on 16 vCPUs (AMD EPYC), summing to 1.8 min.", "r²SCAN+SOC single point with band energies, 2 runs (7 atoms, 4×4×4 k-mesh): 22 s (bands at 5 k-points) and 29 s (bands at 6 k-points) on 4 vCPUs (AMD EPYC).", "Gaussian-process model of a hybrid's correction to the bands, 3 runs: 1 to 2 s each on 4 vCPUs (AMD EPYC), summing to 5 s.", "HSE06+SOC single point with band energies, 2 runs (7 atoms, 3×3×3 k-mesh, light settings): 3.1 min (bands at 15 k-points) and 4.6 min (bands at 19 k-points) on 16 vCPUs (AMD EPYC).", "BoltzTraP2, band interpolation and Boltzmann transport (7 atoms, 16 bands, 290 irreducible k-points): 13 s on 4 vCPUs (AMD EPYC).", "BoltzTraP2, band interpolation and search for valleys (7 atoms, 16 bands, 290 irreducible k-points): 13 s on 4 vCPUs (AMD EPYC).", "Together these used 2.7 vCPU-hours."]}}